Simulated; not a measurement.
{"formula": "SrPtIn", "space_group": "Pnma", "property": "dilute substitutional solute", "of": {"solute": "Al"}, "method": {"name": "r²SCAN supercell, relaxed in a fixed cell and corrected for its strain", "program": "dft", "known_error": "In pure non-magnetic metals, plain r²SCAN missed 22 measured heats of solution by 0.13 eV on average and up to 0.5, 32 changes of volume by 0.6 Å³ and up to 3.8, with transition metals' the worst, and 18 bindings with a vacancy by 0.07 eV and up to 0.2, and all three heats at saturation were 0.3 to 0.7 eV too high; no compound was checked."}, "notes": ["One atom of Al took the place of one of In or Pt or Sr in a supercell of 48 atoms that repeats every 11.4 Å, and the atoms were relaxed in the fixed cell. Each of three unlike sites was calculated.", "The values leave out spin–orbit coupling."], "values": {"replaces": "In", "heat_of_solution_from_its_element_eV": -0.71, "chemical_potential_of_the_replaced_atom_for_that_heat_from_its_element_eV": -0.7, "heat_of_solution_at_saturation_eV": 0.25, "change_of_volume_Å3_per_solute_atom": -6.6}, "structure": {"cell": {"a": 7.623, "b": 4.53, "c": 8.514}, "sites": [["Sr", "4c", 0.0304, 0.25, 0.1786], ["Pt", "4c", 0.2784, 0.25, 0.8795], ["In", "4c", 0.1463, 0.25, 0.5654]], "relaxed_in": "r²SCAN", "starting_structure": "a calculated one from the Materials Project"}, "ground_state": {"method": "r²SCAN", "program": "dft", "energy_above_hull_meV_per_atom": 0, "magnetic_order": "none"}, "notes_on_the_results": {"notes": ["Its heat of solution on In is −0.71 eV, counted from fcc Al (space group Fm-3m), so dissolving it gives off heat. That is for the growth of the host that favours the solute most, with a chemical potential, counted from the element at 0 K, of −0.70 eV for In, in equilibrium with solid Sr₂Pt₂In from the Materials Project. The heat would be 0.19 eV on Pt and 0.26 eV on Sr, in the growth that favours each. So those differences needn't be site preferences. The Al prefers the site of In to that of Pt by 0.90 eV where the host is grown poorest in In or Pt, and the site of In to that of Sr by 0.89 eV where it is poorest in Sr. At saturation the heat on In is 0.25 eV, with chemical potentials, counted from the elements at 0 K, of −0.96 eV for Al and −0.70 eV for In, in equilibrium with solid Sr₂Pt₂In from the Materials Project, solid SrPt₂Al₂ from OQMD and solid SrIn₂ from the Materials Project. That heat depends on how stable solid SrPt₂Al₂ really is, for which only a predicted structure was used. The higher the heat at saturation, the less dissolves.", "With the Al on In, relaxing moves the nearest atoms: 4 Pt by 0.19 Å inwards on average; 2 In by 0.01 Å outwards. The Al ends 0.06 Å off the site, and as nearest neighbours has 4 Pt at 2.64 to 2.67 Å and 2 In at 3.34 Å. By the cell's stress and the host's bulk modulus, each atom of Al would shrink the crystal by 6.6 Å³, or 27% of a mean atom's volume. This state has no moments, and no run started with one on the solute.", "On Pt the Al would change the volume by +8.4 Å³, and has 4 In at 2.82 to 2.99 Å and 5 Sr at 3.29 to 3.40 Å. On Sr it would change the volume by −8.6 Å³, ends 0.81 Å off the site, and has 3 Pt at 2.55 to 2.58 Å.", "No site between the atoms was calculated. Each cell was relaxed again after the Al had been pushed 0.3 Å off its place, so that no symmetry could hold it. That gained no more than 0.02 eV. A lower form may still have been missed. Zero-point motion and the entropy of vibrations are left out."]}, "run_times": {"this_property": ["Choice of a supercell: 3 s on 16 vCPUs (Intel Xeon).", "r²SCAN single point, 9 runs: from 13 s (12 atoms, 500 k-points) to 2.6 min (48 atoms, 5×5×5 k-mesh) on 16 vCPUs (AMD EPYC), summing to 12 min.", "r²SCAN relaxation in a fixed cell, 9 runs (48 atoms, 16 k-points): from 32 s to 76 s (both of those: 5 steps) on 16 vCPUs (AMD EPYC), summing to 7.6 min.", "Together these used 5.2 vCPU-hours.", "Its runs, timed or not, include those on the perfect crystal, but not any shared ones behind its elements' energies and its competing phases."]}}